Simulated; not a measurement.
{"formula": "VO(SeO3)", "space_group": "P2_1/c", "property": "phonon spectrum", "method": {"name": "harmonic phonons by finite displacements in r²SCAN+U", "program": "The DFT code for the forces and phonopy 4.13 for the dynamical matrices, with our own scripts for the force constants, their interpolation and the sums", "known_error": "In our tests of r²SCAN on magnetic insulators, mostly with a U, the highest optical frequency at Γ, without any longitudinal shift, was typically 1% from the measured one and at worst 35% (17 crystals), and the entropy, which lacks the spins' part, up to 22% too low (4). Those tests had phonopy's usual interpolation, and not this one, which hasn't been tested against measurement. It's least sure for the softest sound waves, which it can make too stiff or too soft, and so for the displacements, above all in layers, chains or molecules."}, "notes": ["The force constants are from frozen waves at 8 distinct wavevectors, on a superlattice that is at least 7 Å across.", "The LO–TO splitting is from Born charges and ε∞ found by perturbation theory with PBEsol+U, on the crystal as relaxed in PBEsol+U, with a U of 2.4 eV on V, so the longitudinal modes and the highest frequency are less sure than the rest.", "The optical frequencies at Γ are without the shift of the longitudinal modes.", "On a superlattice under 10 Å across the displacements may be off by 5% or more, since it has few of the long waves on which they rest.", "The sums over the modes are given whether or not the crystal survives to each temperature, and leave out anharmonicity, thermal expansion and the spins' part.", "An instability between the calculated wavevectors could be missed, as could a weak one to a uniform strain.", "The Debye temperature is that of a Debye spectrum with the same mean frequency, and can lie far from the usual one, which rests on the sound waves.", "Wavevectors q are in the reciprocal axes of the conventional cell.", "The remaining notes are on the crystal's structure and ground state.", "r²SCAN+U can choose the wrong magnetic order, or give one to a crystal that really has none.", "A U can give moments to a compound with one d electron that really has none, as it does the metal SrVO₃, and VO₂, whose ions really pair."], "caution": "The crystal's structure or ground state is in some doubt; see the notes after the results.", "values": {"has_imaginary_modes": false, "highest_frequency_cm-1": 1021, "optical_frequencies_at_gamma_cm-1": [54, 101, 110, 118, 120, 122, 129, 138, 154, 159, 166, 166, 166, 180, 182, 186, 207, 211, 217, 218, 222, 223, 234, 243, 249, 267, 284, 285, 302, 310, 323, 325, 332, 335, 336, 343, 348, 355, 388, 392, 403, 431, 436, 448, 462, 492, 501, 513, 519, 526, 538, 539, 558, 569, 607, 643, 706, 715, 745, 769, 776, 826, 835, 847, 870, 892, 893, 897, 897], "highest_longitudinal_frequency_at_gamma_cm-1": 994, "frequencies_at_zone_boundary_cm-1": {"q = (0, 1/2, 0)": [33, 33, 78, 78, 108, 108, 111, 111, 122, 122, 139, 139, 160, 160, 170, 170, 178, 178, 187, 187, 211, 211, 217, 217, 240, 240, 250, 250, 275, 275, 298, 298, 316, 316, 329, 329, 334, 334, 346, 346, 379, 379, 395, 395, 444, 444, 461, 461, 501, 501, 517, 517, 527, 527, 550, 550, 626, 626, 705, 705, 728, 728, 781, 781, 830, 830, 870, 870, 893, 893, 897, 897], "q = (0, 0, 1/2)": [47, 47, 88, 88, 97, 97, 114, 114, 123, 123, 126, 126, 152, 152, 173, 173, 189, 189, 196, 196, 212, 212, 222, 222, 228, 228, 246, 246, 280, 280, 295, 295, 314, 314, 322, 322, 335, 335, 361, 361, 380, 380, 396, 396, 446, 446, 449, 449, 496, 496, 520, 520, 534, 534, 577, 577, 582, 582, 682, 682, 725, 725, 799, 799, 839, 839, 874, 874, 893, 893, 897, 897], "q = (0, 1/2, 1/2)": [53, 53, 77, 77, 79, 79, 101, 101, 129, 129, 156, 156, 163, 163, 173, 173, 176, 176, 186, 186, 216, 216, 222, 222, 235, 235, 244, 244, 281, 281, 292, 292, 316, 316, 318, 318, 350, 350, 355, 355, 380, 380, 384, 384, 434, 434, 458, 458, 500, 500, 511, 511, 531, 531, 547, 547, 648, 648, 653, 653, 728, 728, 795, 795, 839, 839, 871, 871, 893, 893, 897, 897], "q = (1/2, 0, 0)": [54, 60, 70, 73, 91, 104, 120, 123, 130, 137, 146, 147, 148, 152, 162, 165, 177, 184, 202, 210, 210, 218, 223, 237, 249, 254, 261, 266, 266, 273, 273, 283, 307, 311, 311, 322, 337, 345, 354, 365, 373, 382, 384, 392, 434, 434, 449, 454, 503, 513, 515, 517, 522, 532, 544, 552, 556, 580, 623, 662, 715, 723, 745, 752, 826, 827, 835, 840, 1011, 1013, 1016, 1020], "q = (1/2, 1/2, 0)": [67, 67, 88, 88, 100, 100, 108, 108, 130, 130, 139, 139, 156, 156, 168, 168, 175, 175, 200, 200, 214, 214, 232, 232, 249, 249, 262, 262, 275, 275, 276, 276, 309, 309, 314, 314, 341, 341, 363, 363, 375, 375, 391, 391, 439, 439, 453, 453, 506, 506, 516, 516, 527, 527, 549, 549, 580, 580, 637, 637, 718, 718, 749, 749, 826, 826, 838, 838, 1012, 1012, 1018, 1018], "q = (1/2, 0, 1/2)": [76, 76, 90, 90, 97, 97, 124, 124, 127, 127, 139, 139, 147, 147, 163, 163, 182, 182, 202, 202, 211, 211, 230, 230, 251, 251, 257, 257, 273, 273, 278, 278, 298, 298, 316, 316, 357, 357, 361, 361, 372, 372, 388, 388, 442, 442, 449, 449, 508, 508, 520, 520, 527, 527, 554, 554, 566, 566, 645, 645, 720, 720, 748, 748, 830, 830, 835, 835, 1011, 1011, 1019, 1019], "q = (1/2, 1/2, 1/2)": [78, 78, 89, 89, 103, 103, 105, 105, 126, 126, 137, 137, 156, 156, 170, 170, 172, 172, 204, 204, 218, 218, 235, 235, 251, 251, 252, 252, 272, 272, 276, 276, 304, 304, 312, 312, 357, 357, 365, 365, 375, 375, 380, 380, 429, 429, 457, 457, 508, 508, 515, 515, 526, 526, 544, 544, 596, 596, 633, 633, 721, 721, 748, 748, 832, 832, 834, 834, 1011, 1011, 1019, 1019]}, "dispersion_cm-1": {"(ζ, 0, 0)": {"ζ = 0": [0, 0, 0, 54, 101, 110, 118, 120, 122, 129, 137, 154, 159, 166, 166, 167, 180, 182, 186, 207, 211, 217, 219, 222, 223, 234, 243, 249, 267, 284, 285, 302, 310, 325, 327, 332, 335, 336, 344, 348, 355, 388, 392, 403, 431, 436, 448, 462, 492, 501, 519, 524, 526, 538, 547, 558, 569, 607, 643, 705, 715, 745, 769, 776, 827, 836, 847, 870, 892, 897, 897, 992], "ζ = 1/4*": [35, 42, 79, 80, 94, 95, 115, 125, 126, 131, 134, 140, 148, 160, 161, 166, 178, 191, 194, 204, 208, 214, 217, 225, 245, 251, 256, 265, 265, 275, 279, 289, 305, 314, 322, 330, 334, 342, 342, 361, 365, 385, 387, 398, 434, 435, 448, 459, 497, 509, 515, 522, 524, 535, 547, 555, 565, 591, 634, 684, 714, 726, 755, 761, 825, 830, 839, 847, 958, 961, 973, 1009], "ζ = 1/2": [54, 60, 70, 73, 91, 104, 120, 123, 130, 137, 146, 147, 148, 152, 162, 165, 177, 184, 202, 210, 210, 218, 223, 237, 249, 254, 261, 266, 266, 273, 273, 283, 307, 311, 311, 322, 337, 345, 354, 365, 373, 382, 384, 392, 434, 434, 449, 454, 503, 513, 515, 517, 522, 532, 544, 552, 556, 580, 623, 662, 715, 723, 745, 752, 826, 827, 835, 840, 1011, 1013, 1016, 1020]}, "(0, ζ, 0)": {"ζ = 0": [0, 0, 0, 57, 101, 110, 118, 120, 123, 129, 138, 154, 159, 166, 166, 169, 180, 182, 186, 207, 211, 217, 217, 222, 223, 234, 249, 250, 267, 284, 285, 304, 310, 323, 325, 332, 336, 337, 343, 348, 355, 388, 400, 403, 436, 448, 462, 462, 492, 509, 513, 519, 526, 538, 539, 558, 607, 643, 694, 705, 715, 745, 769, 786, 827, 835, 865, 870, 893, 894, 897, 897], "ζ = 1/4*": [17, 41, 46, 58, 104, 108, 115, 119, 122, 129, 135, 149, 160, 164, 165, 172, 178, 179, 184, 203, 208, 213, 216, 219, 231, 243, 246, 252, 270, 279, 292, 302, 311, 323, 328, 330, 332, 336, 344, 349, 366, 382, 400, 400, 438, 448, 461, 462, 494, 509, 511, 522, 523, 533, 544, 555, 613, 638, 700, 706, 718, 739, 773, 785, 828, 834, 867, 870, 893, 893, 897, 897], "ζ = 1/2": [33, 33, 78, 78, 108, 108, 111, 111, 122, 122, 139, 139, 160, 160, 170, 170, 178, 178, 187, 187, 211, 211, 217, 217, 240, 240, 250, 250, 275, 275, 298, 298, 316, 316, 329, 329, 334, 334, 346, 346, 379, 379, 395, 395, 444, 444, 461, 461, 501, 501, 517, 517, 527, 527, 550, 550, 626, 626, 705, 705, 728, 728, 781, 781, 830, 830, 870, 870, 893, 893, 897, 897]}, "(0, 0, ζ)": {"ζ = 0": [0, 0, 0, 54, 101, 110, 118, 120, 122, 129, 137, 154, 159, 166, 167, 167, 180, 182, 186, 207, 211, 217, 217, 222, 224, 234, 243, 249, 267, 285, 287, 302, 310, 323, 325, 335, 336, 341, 348, 355, 360, 388, 392, 403, 431, 436, 448, 481, 492, 501, 519, 524, 526, 538, 558, 569, 603, 608, 643, 705, 715, 745, 776, 812, 827, 847, 870, 875, 892, 894, 897, 897], "ζ = 1/4*": [23, 48, 62, 63, 84, 108, 116, 117, 121, 135, 139, 142, 150, 154, 168, 177, 181, 184, 201, 201, 210, 210, 220, 224, 225, 231, 245, 248, 270, 285, 291, 300, 309, 317, 327, 330, 335, 336, 351, 365, 366, 385, 392, 403, 430, 443, 448, 469, 493, 499, 520, 523, 528, 537, 564, 571, 592, 598, 658, 700, 718, 735, 786, 808, 832, 845, 872, 875, 892, 894, 897, 897], "ζ = 1/2": [47, 47, 88, 88, 97, 97, 114, 114, 123, 123, 126, 126, 152, 152, 173, 173, 189, 189, 196, 196, 212, 212, 222, 222, 228, 228, 246, 246, 280, 280, 295, 295, 314, 314, 322, 322, 335, 335, 361, 361, 380, 380, 396, 396, 446, 446, 449, 449, 496, 496, 520, 520, 534, 534, 577, 577, 582, 582, 682, 682, 725, 725, 799, 799, 839, 839, 874, 874, 893, 893, 897, 897]}}, "density_of_states": {"bin_width_cm-1": 100, "percent_of_modes": [7, 20, 18, 16, 6, 12, 4, 6, 6, 3, 2]}, "mean_frequency_cm-1": 396, "mean_frequency_by_element_cm-1": {"V": 332, "Se": 256, "O": 446}, "debye_temperature_of_the_mean_frequency_K": 759, "widest_gap_cm-1": 21, "branch_groups": [{"branches": 44, "range_cm-1": [0, 407], "kinetic_energy_percent": {"O": 56, "Se": 22, "V": 21}}, {"branches": 4, "range_cm-1": [428, 481], "kinetic_energy_percent": {"O": 76, "V": 20}}, {"branches": 12, "range_cm-1": [492, 706], "kinetic_energy_percent": {"O": 84}}, {"branches": 4, "range_cm-1": [714, 812], "kinetic_energy_percent": {"O": 83, "Se": 15}}, {"branches": 4, "range_cm-1": [824, 875], "kinetic_energy_percent": {"O": 90}}, {"branches": 4, "range_cm-1": [892, 1021], "kinetic_energy_percent": {"O": 78, "V": 21}}], "zero_point_energy_meV_per_atom": 73.6, "vibrational_free_energy_meV_per_atom": {"50 K": 73, "100 K": 72, "200 K": 63, "298 K": 47, "600 K": -37, "1000 K": -202}, "vibrational_entropy_J_per_K_mol_atoms": {"50 K": 1.3, "100 K": 4.8, "200 K": 12.4, "298 K": 18.9, "600 K": 33.4, "1000 K": 45.3}, "isochoric_heat_capacity_J_per_K_mol_atoms": {"50 K": 2.8, "100 K": 7.6, "200 K": 14.4, "298 K": 18.2, "600 K": 22.6, "1000 K": 24.0}, "isochoric_specific_heat_at_298_K_J_per_g_K": 0.563, "mean_on_site_force_constant_N_per_m": {"V": 483, "Se": 506, "O": 250}, "rms_displacement_along_one_axis_at_298_K_Å": {"V": 0.08, "Se": 0.08, "O": 0.105}, "rms_displacement_along_one_axis_at_0_K_Å": {"V": 0.04, "Se": 0.038, "O": 0.061}, "rms_displacement_by_axis_at_298_K_Å": {"V": {"a": 0.097, "b": 0.069, "c": 0.068}, "Se": {"a": 0.087, "b": 0.076, "c": 0.077}, "O": {"a": 0.123, "b": 0.096, "c": 0.091}}}, "structure": {"cell": {"a": 3.958, "b": 9.815, "c": 8.063, "beta": 98.71}, "sites": [["V", "4e", 0.0284, 0.0039, 0.3051], ["Se", "4e", 0.1896, 0.7095, 0.5309], ["O", "4e", 0.0169, 0.1293, 0.5035], ["O", "4e", 0.1113, 0.1154, 0.8944], ["O", "4e", 0.1253, 0.6646, 0.3258], ["O", "4e", 0.4355, 0.5063, 0.805]], "relaxed_in": "r²SCAN+U (U = 1 eV on V)", "starting_structure": "a calculated one from the Materials Project"}, "ground_state": {"method": "r²SCAN+U", "program": "dft", "energy_above_hull_meV_per_atom": 8, "magnetic_order": "ferromagnetic", "kind_of_order_is_decided_in_this_method": false}, "notes_on_the_results": {"notes": ["For the interpolation, each force constant, apart from the dipoles' part, which is summed by Ewald's method, is shared among its pair's periodic images, with weights that fall as the seventh power of their distance, and the shares are then adjusted to meet Born and Huang's conditions of rotational invariance and zero stress. That leaves the modes at the superlattice's own wavevectors as they were calculated.", "The zone's boundary is listed only where a wave doubles the cell. The softest mode there has 37% of its kinetic energy on O, 35% on Se and 29% on V, and moves the atoms mostly along a. O moves furthest.", "The forces are those of its calculated ferromagnetic order at 0 K.", "The dispersion's lines are in the reciprocal axes of the conventional cell, and run from Γ up to the wave that doubles the primitive cell. A point with * is interpolated, which is least sure for the lowest branches, and can make a real mode imaginary, or an imaginary one real. At ζ = 0 the longitudinal modes have their shift for that direction. On a superlattice under 10 Å across, a low mode with * can be off by half or more, as one was in our test of HfVGe.", "The remaining notes are on the crystal's structure and ground state.", "The magnetic order is undecided, since the lowest states are too close to rank with confidence.", "The gap depends on the order: in r²SCAN+U and on the same k-points, another state, with opposed spins and no net moment, has a gap that is 0.18 eV wider."]}, "run_times": {"this_property": ["r²SCAN+U single point, 163 runs (spin-polarised): from 20 s (24 atoms, 96 k-points) to 2.0 min (48 atoms, 48 k-points) on 16 vCPUs (AMD EPYC), summing to 3.4 h.", "PBEsol+U single point, 4 runs (24 atoms, spin-polarised): from 12 s (20 k-points, light settings) to 23 s (36 k-points) on 4 vCPUs (AMD EPYC), summing to 71 s.", "PBEsol+U single point (24 atoms, 144 k-points, spin-polarised): 19 s on 16 vCPUs (AMD EPYC).", "PBEsol+U search for the lowest filling of the orbitals, 2 runs (24 atoms, 8 k-points, spin-polarised, light settings): 11 to 35 s each on 4 vCPUs (AMD EPYC).", "PBEsol+U relaxation (24 atoms, 36 k-points, spin-polarised, 8 steps): 19 s on 16 vCPUs (AMD EPYC).", "PBEsol+U single point with band energies, 3 runs (24 atoms, 144 k-points, spin-polarised): from 20 s (bands at 30 k-points) to 43 s (bands at 100 k-points) on 16 vCPUs (AMD EPYC), summing to 86 s.", "PBEsol+U DFPT permittivity and Born charges with their ground state (24 atoms, 63 k-points, further k-points of its own for the field's response, spin-polarised): 75 s on 16 vCPUs (AMD EPYC).", "phonopy, phonon spectrum and thermal properties from given force constants (24 atoms): 6 s on 4 vCPUs (AMD EPYC).", "phonopy, phonon spectrum and thermal properties from given force constants (24 atoms): 77 s on 1 vCPU (Intel Xeon).", "phonopy, phonon density of states from given force constants (24 atoms): 21 s on 1 vCPU (Intel Xeon).", "phonopy, phonon dispersion from given force constants (24 atoms): 1 s on 1 vCPU (Intel Xeon).", "Together these used 56 vCPU-hours."]}}